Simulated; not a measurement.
{"formula": "LaNiO2", "space_group": "P4/mmm", "property": "lattice thermal conductivity", "of": {"temperature_K": 600}, "method": {"name": "the phonons' Boltzmann equation with three-phonon, four-phonon and isotope scattering but none by electrons or spins, and wave-like tunnelling between branches, on forces from r²SCAN+U", "program": "The DFT code, phono3py 4.13 and FourPhonon 1.3, with our own scripts for the force constants", "known_error": "In our test on six metals, against the lattice's part in published calculations that have the electrons' scattering, three came within 15% and three were about 2 to 4 times too high, and four carbides and nitrides that we checked for their high values were 4 to 9 times too high."}, "notes": ["The crystal is taken as perfectly ordered, and any mixing of its elements on one kind of site, as in a solid solution, would usually lower the conductivity, and greatly if their masses differ widely.", "The conductivity is a mean over directions, for the perfect lattice as it is at 0 K, whether or not that survives to this temperature.", "The force constants were fitted to the forces in 70 randomly displaced supercells, without the long-range forces of Born charges, which need a gap.", "The forces are those of the antiferromagnetic state that was calculated, at 0 K. Heat that the spins carry is left out, and so is their scattering of phonons. That scattering would lower the lattice's part, above all where the spins are disordered.", "The strongest bonds set the cubic forces' share, which says little of a loosely held atom.", "The carriers' medians are weighted by the heat that each mode carries, and that of the free path needn't be the product of the other two. These medians follow whichever modes still carry the heat, so more scattering can raise them.", "Branches are counted from the lowest at each wavevector.", "The phonons' mesh has 3,825 wavevectors, and a listed mode's share of the heat is that of all its equivalent wavevectors together. The modes nearest Γ also stand for the longer waves that the mesh misses, so their shares, and those of the lowest frequencies, depend on the mesh. The four-phonon rates are sampled at random, so the lifetime and share of a mode that is scattered mostly that way can be far off.", "Tunnelling between branches is in the conductivity, and is left out of the shares of the heat and of the medians.", "The grains' walls are taken to scatter every phonon. The values by axis within one grain have the bulk crystal's tunnelling.", "The heat capacity and the diffusivity too are the vibrations' alone.", "The supercells' electrons are smeared by 0.2 eV, which weakens any anomaly that comes from the Fermi surface.", "Wavevectors q are in the reciprocal axes of the conventional cell.", "The remaining notes are on the crystal's structure and ground state.", "r²SCAN+U can choose the wrong magnetic order, or give one to a crystal that really has none."], "caution": "Some of these results are doubtful; see the notes after them.", "structure": {"cell": {"a": 3.984, "c": 3.339}, "sites": [["La", "1a", 0, 0, 0], ["Ni", "1d", 0.5, 0.5, 0.5], ["O", "2e", 0, 0.5, 0.5]], "relaxed_in": "r²SCAN+U (U = 2.4 eV on Ni)", "starting_structure": "a calculated one from the Materials Project"}, "values": {"conductivity_W_per_m_K": 3.4, "conductivity_by_axis_W_per_m_K": {"a": 3.6, "b": 3.6, "c": 2.9}, "isotopically_pure_conductivity_W_per_m_K": 3.4, "conductivity_in_100_nm_grains_W_per_m_K": 3.0, "conductivity_by_axis_within_one_100_nm_grain_W_per_m_K": {"a": 3.2, "b": 3.2, "c": 2.6}, "frequency_below_which_heat_is_carried_in_100_nm_grains_cm-1": {"50%": 112, "90%": 431}, "percent_of_heat_by_the_lowest_three_branches_in_100_nm_grains": 54, "lattice_thermal_diffusivity_mm2_per_s": 1.1, "isochoric_heat_capacity_MJ_per_m3_K": 3.0, "heat_carriers": {"median_free_path_nm": 2.8, "median_speed_km_per_s": 3.1, "median_lifetime_ps": 1.3, "percent_of_heat_capacity_that_carries_half_the_heat": 6.4}, "frequency_below_which_heat_is_carried_cm-1": {"50%": 97, "90%": 414}, "percent_of_heat_by_frequency_cm-1": {"0 to 50": 23, "50 to 100": 29, "100 to 150": 12, "150 to 200": 11, "200 to 250": 7, "250 to 300": 4, "300 to 350": 1, "350 to 400": 3, "400 to 450": 3, "450 to 500": 4, "over 500": 4}, "percent_of_heat_by_branch": {"1": 17, "2": 27, "3": 16, "4": 6, "5": 6, "6": 6, "7 to 12": 22}, "modes_that_carry_the_most_heat": [{"branch": 2, "at": "q = (1/15, 0, 0)", "equivalent_wavevectors": 4, "frequency_cm-1": 20, "speed_km_per_s": 3.6, "lifetime_ps": 92, "percent_of_heat": 5.6}, {"branch": 3, "at": "q = (1/15, 1/15, 0)", "equivalent_wavevectors": 4, "frequency_cm-1": 50, "speed_km_per_s": 5.8, "lifetime_ps": 12, "percent_of_heat": 1.7}, {"branch": 3, "at": "q = (1/15, 0, 0)", "equivalent_wavevectors": 4, "frequency_cm-1": 36, "speed_km_per_s": 6.2, "lifetime_ps": 8.7, "percent_of_heat": 1.6}, {"branch": 1, "at": "q = (1/15, 0, 1/17)", "equivalent_wavevectors": 8, "frequency_cm-1": 25, "speed_km_per_s": 3.1, "lifetime_ps": 18, "percent_of_heat": 1.5}, {"branch": 2, "at": "q = (1/15, 0, 1/17)", "equivalent_wavevectors": 8, "frequency_cm-1": 30, "speed_km_per_s": 3.6, "lifetime_ps": 13, "percent_of_heat": 1.4}, {"branch": 3, "at": "q = (0, 0, 1/17)", "equivalent_wavevectors": 2, "frequency_cm-1": 34, "speed_km_per_s": 5.7, "lifetime_ps": 16, "percent_of_heat": 1.3}, {"branch": 3, "at": "q = (1/15, 0, 1/17)", "equivalent_wavevectors": 8, "frequency_cm-1": 43, "speed_km_per_s": 5.2, "lifetime_ps": 5.5, "percent_of_heat": 1.2}, {"branch": 3, "at": "q = (1/15, 1/15, 1/17)", "equivalent_wavevectors": 8, "frequency_cm-1": 54, "speed_km_per_s": 5.2, "lifetime_ps": 4.8, "percent_of_heat": 1.0}], "heat_capacity_weighted_anharmonic_linewidth_percent_of_frequency": 7.9, "cubic_forces_at_classical_thermal_displacements_percent_of_harmonic": 26, "four_phonon_percent_of_heat_carrying_phonons_scattering": 17, "tunnelling_percent_of_conductivity": 11}, "ground_state": {"method": "r²SCAN+U", "program": "dft", "energy_above_hull_meV_per_atom": 230, "magnetic_order": "antiferromagnetic"}, "notes_on_the_results": {"notes": ["In r²SCAN+U the crystal has no gap, or one of under 0.1 eV. Heat that electrons carry, which is most of a good metal's, is left out, and so is their scattering of phonons. In our test, InAs, InSb and black phosphorus, whose calculated gaps are under 0.1 eV, came within 13% of their measured conductivities. Cu, TiC and θ-TaN came within 15% of the lattice's part in published calculations that have that scattering, but W was 4 times as high. Al was about 2 to 3.5 times as high as published even without it. TiN, HfN, TaC and NbC, which were checked for their high values, were 4 to 9 times as high as published lattice parts.", "The conductivity would be 20% higher without four-phonon scattering, and 1% higher in the relaxation-time approximation.", "Our own correction for the longest sound waves, which phono3py's mesh samples poorly, gives 7% of the conductivity.", "Tunnelling isn't calculated again for the mean values without four-phonon scattering, with one isotope of each element and in grains, but is held at 0.36 W/(m K).", "By the fitted force constants, the lowest optical mode at Γ is 118 cm⁻¹, moving the atoms mostly along c, with 59% of its kinetic energy on Ni and 36% on La; and the lowest mode of the waves that double the cell, at X, is 61 cm⁻¹, moving the atoms mostly along c, with 87% of its kinetic energy on La and 13% on O.", "At 600 K its phonons are strongly damped. Heat then also shifts their frequencies, which is left out, and can change the value by a third or more.", "A separate calculation of its harmonic spectrum, by frozen waves, found no imaginary mode at its own wavevectors.", "The remaining notes are on the crystal's structure and ground state.", "The lowest calculated mixture of competing phases rests on the fitted energy of Ni, with which that metal's compounds are usually off by 0.1 eV for each of its atoms, and seldom by over 0.3. Alloys and other metal-rich compounds of Ni are left out in r²SCAN+U, and one of them might lower the mixture.", "The crystal comes out as a metal with its U, which suits insulators: a U favours moments, and an order of charges or orbitals that would open a gap can be missed."]}, "run_times": {"this_property": ["Drawing of randomly displaced supercells: 1 s on 4 vCPUs (AMD EPYC).", "r²SCAN+U single point, 74 runs (spin-polarised): from 36 s (24 atoms, 48 k-points) to 3.0 min (40 atoms, 72 k-points) on 16 vCPUs (AMD EPYC), summing to 97 min.", "phono3py and FourPhonon, phonon Boltzmann transport with three-phonon scattering and randomly sampled four-phonon processes, after a fit of force constants to given forces (4 atoms, 3,825 three-phonon q-points): 3.8 min on 16 vCPUs (AMD EPYC).", "Together these used 27 vCPU-hours."]}}